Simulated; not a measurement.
{"formula": "La3MgIr2", "space_group": "Ibam", "property": "Mössbauer parameters", "of": {"nucleus": "193Ir"}, "method": {"name": "r²SCAN", "program": "dft", "known_error": "These runs use's own PAW data, which differ from the ground state's."}, "notes": ["Spin–orbit coupling is left out, which can move the gradients at and beside Ir. In our tests it moved some heavy elements' by next to nothing, and Bi's in Bi₂Se₃ by over half."], "values": {"sites": {"Ir": {"isomer_shift_mm_per_s": 3.05, "quadrupole_splitting_mm_per_s": -3.7, "Vzz_1e21_V_per_m2": -21.8, "asymmetry": 0.79, "Vzz_axis": "towards a neighbouring Mg"}}}, "structure": {"cell": {"a": 6.814, "b": 13.581, "c": 7.312}, "sites": [["La", "4a", 0, 0, 0.25], ["La", "8g", 0, 0.2771, 0.25], ["Mg", "4d", 0.5, 0, 0], ["Ir", "8j", 0.2176, 0.136, 0]], "relaxed_in": "r²SCAN", "starting_structure": "a calculated one from the Alexandria database"}, "ground_state": {"method": "r²SCAN", "program": "dft", "energy_above_hull_meV_per_atom": 7, "magnetic_order": "none"}, "notes_on_the_results": {"notes": ["The parameters are for atoms at rest. Velocities are for the γ ray of 73 keV. The splitting has the sign of eQVzz, for the ground level's tabulated quadrupole moment Q of +751 mb (Stone, IAEA, INDC(NDS)-0833, 2021).", "By Löwdin's projections in the DFT code, Ir's d orbitals hold 8.21 electrons, and dxy + dx²−y² − (dxz + dyz)/2 − dz² is −0.07, with z along the axis of Vzz. These counts move charge from anions to cations, so they compare only between sites with like neighbours, and to about 0.03 electron. A positive imbalance makes Vzz more positive, but uneven p orbitals, which aren't counted, often outweigh it.", "The isomer shift is against Ir metal, from the density at the nucleus by a straight line that is fitted to the measured shifts of 7 sites. So few sites make the known error itself unsure, and five of them are complex ions, which we calculated in salts of our own choice."]}, "run_times": {"this_property": ["r²SCAN single point with electric field gradients (12 atoms, 600 k-points): 3.2 min on 4 vCPUs (Intel Xeon).", "r²SCAN single point with electric field gradients on a coarser k-mesh as a check (12 atoms, 256 k-points): 34 s on 4 vCPUs (Intel Xeon).", "r²SCAN single point (12 atoms, 256 k-points): 17 s on 16 vCPUs (AMD EPYC).", "Together these used 20 vCPU-minutes."]}}